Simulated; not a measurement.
{"formula": "Rb2CN2", "space_group": "C2/m", "property": "lattice thermal conductivity", "of": {"temperature_K": 600}, "method": {"name": "the phonons' Boltzmann equation with three-phonon, four-phonon and isotope scattering, and wave-like tunnelling between branches, on forces from r²SCAN", "program": "The DFT code, phono3py 4.13 and FourPhonon 1.3, with our own scripts for the force constants", "known_error": "In our tests near 300 K, some in PBEsol, crystals that were too anharmonic for this method or had imaginary modes came out at 0.3 to 4 times the measured value."}, "notes": ["The crystal is taken as perfectly ordered, and any mixing of its elements on one kind of site, as in a solid solution, would usually lower the conductivity, and greatly if their masses differ widely.", "Wavevectors q are in the reciprocal axes of the conventional cell.", "The remaining notes are on the crystal's structure and ground state.", "The gap in r²SCAN is typically 20 to 30% too narrow, by our tests."], "caution": "Some of these results are doubtful; see the notes after them.", "structure": {"cell": {"a": 6.083, "b": 5.989, "c": 5.979, "beta": 108.53}, "sites": [["Rb", "4i", 0.3234, 0, 0.7126], ["C", "2a", 0, 0, 0], ["N", "4i", 0.1545, 0, 0.1935]], "relaxed_in": "r²SCAN", "starting_structure": "a calculated one from the Materials Project"}, "values": {"conductivity_W_per_m_K": null}, "ground_state": {"method": "r²SCAN", "program": "dft", "energy_above_hull_meV_per_atom": 0, "magnetic_order": "none"}, "notes_on_the_results": {"notes": ["The conductivity isn't settled, since at 600 K the calculated widths of its phonons are on average 38.1% of their frequencies, counting none as over 100%, and we trust this perturbation theory only up to 8%. Without four-phonon scattering, whose calculated rates are unsure once they are so high, the mean width would be 8.2%. The fitted force constants give no imaginary phonon.", "The solution itself came to 1.33 W/(m K), as a mean over directions. That and the figures below may be far off, and count as no values. In our tests, crystals that were too anharmonic mostly came out at 0.4 to 0.9 times their measured conductivities, but CuI at 4 times. The force constants were fitted to the forces in 218 randomly displaced supercells, with Born charges found by perturbation theory with r²SCAN.", "By direction, the solution came to 1.01 W/(m K) along a, 0.50 along b and 1.76 along c, and its principal values are 0.50, 0.54 and 2.95. The lowest lies along b.", "The heat capacity is 1.77 MJ/(m³ K). In displacements as large as classical thermal motion's, the cubic forces are 29% of the harmonic ones. The strongest bonds set that figure, which says little of a loosely held atom. Over all the modes, most of which carry little heat, the phonons' widths are on average 38.1% of their frequencies, and would be 8.2% without four-phonon scattering. Four-phonon collisions make 50% of the scattering of those that carry the heat.", "Half of the heat is carried by phonons below 42 cm⁻¹, and nine tenths below 90, in a spectrum that reaches 2067 and whose widest gap runs from 1266 to 1976. Half is carried by free paths of over 2.8 nm, in modes that hold 1.9% of the heat capacity. Half is carried by phonons that are faster than 2.0 km/s, and half by those that live longer than 1.2 ps. These medians follow whichever modes still carry the heat, so more scattering can raise them. Those figures are of the mean over directions. In the worst one, half of the heat is carried by modes that hold 0.80% of the heat capacity, and the carriers' velocities have a median component that way of 1.6 km/s, and their lifetimes a median of 1.2 ps. In the best, those are 1.2%, 2.0 km/s and 1.1 ps.", "By frequency, in steps of 20 cm⁻¹ from zero, the shares of the heat are 18, 29, 26, 13, 9 and 3%, with 3% above 120. By branch, counted from the lowest at each wavevector, the first 6 carry 28, 35, 18, 7, 4 and 5%, and the other 9 together 3%.", "These are the 8 modes with the largest shares of the heat on this mesh of 2,662 wavevectors, each with its number of equivalent wavevectors, its frequency, speed and lifetime, and their joint share: branch 2 at q = (0, 1/11, 0), ×2, 8 cm⁻¹, 1.6 km/s, 76 ps, 2.6%; branch 3 at q = (1/11, 1/11, −1/11), ×4, 28 cm⁻¹, 3.5 km/s, 5.2 ps, 1.5%; branch 2 at q = (0, 0, 1/11), ×2, 10 cm⁻¹, 2.2 km/s, 19 ps, 1.2%; branch 3 at q = (0, 0, 1/11), ×2, 24 cm⁻¹, 4.4 km/s, 4.0 ps, 1.1%; branch 2 at q = (0, 2/11, 0), ×2, 16 cm⁻¹, 1.6 km/s, 41 ps, 1.0%; branch 2 at q = (1/11, 0, 0), ×2, 13 cm⁻¹, 2.8 km/s, 9.7 ps, 1.0%; branch 3 at q = (1/11, 0, −1/11), ×2, 24 cm⁻¹, 3.9 km/s, 4.6 ps, 1.0%; branch 3 at q = (1/11, 0, 0), ×2, 20 cm⁻¹, 3.8 km/s, 4.8 ps, 0.9%. The modes nearest Γ also stand for the longer waves that the mesh misses, so their shares, and those of the lowest frequencies, depend on the mesh. The four-phonon rates are sampled at random, so the lifetime and share of a mode that is scattered mostly that way can be far off.", "It would be the same with one isotope of each element, and the same by relaxation times, which treat every collision as resisting the flow. Tunnelling between modes gives 69% of it, or 0.92 W/(m K), which is left out of the shares of the heat above. Our own correction for the longest sound waves, which phono3py's mesh samples poorly, gives 3% of the conductivity. In grains of 100 nm, whose walls scatter every phonon, it is 1.30 W/(m K), or 98% as much. That includes 0.92 W/(m K) of tunnelling, which was calculated again with the walls' scattering added to the modes' widths. Of the heat in those grains, tunnelling aside, half is carried below 45 cm⁻¹ and nine tenths below 91, and the lowest three branches carry 79%. With tunnelling, the conductivity within such a grain is 0.98 W/(m K) along a, 0.46 along b and 1.73 along c. Tunnelling isn't calculated again for the mean value with one isotope of each element, but is held at 0.92 W/(m K). No value is given without four-phonon scattering, since it came out over three times as high or unphysical, as can happen where a mode has almost no three-phonon decay on the mesh.", "By the fitted force constants, the lowest optical mode at Γ is 54 cm⁻¹, moving the atoms mostly along b, with 91% of its kinetic energy on Rb; and the lowest mode of the waves that double the cell, at q = (0, 0, 1/2), is 25 cm⁻¹, moving the atoms mostly along b, with 91% of its kinetic energy on Rb. Under 40 cm⁻¹ the fit can be off by tens of cm⁻¹, and can hide a weak instability. A mode can be low because its atoms are heavy, so these shares needn't show which atom is held most loosely.", "At 600 K its phonons are strongly damped. Heat then also shifts their frequencies, which is left out, and can change the value by a third or more. The widths and the four-phonon share may be too high, and the conductivity too low, since the crystal has stiff bonds, with phonons up to 2067 cm⁻¹, and where such bonds swing, as in a molecular ion, this method can overstate four-phonon scattering.", "A separate calculation of its harmonic spectrum, by frozen waves, found no imaginary mode at its own wavevectors.", "The remaining notes are on the crystal's structure and ground state.", "Only estimates put some other structures of this formula higher, so one may still be lower. They rest partly on a stored DFT result in the DFT code's r²SCAN, and partly on a structure that a learned potential relaxed, and DFT didn't."]}, "run_times": {"this_property": ["Drawing of randomly displaced supercells: 1 s on 4 vCPUs (AMD EPYC).", "r²SCAN single point, 222 runs: from 6 s (20 atoms, 2×2×2 k-mesh) to 24 s (30 atoms, 12 k-points) on 4 vCPUs (Intel Xeon), summing to 48 min.", "r²SCAN DFPT permittivity and Born charges with their ground state (5 atoms, 96 k-points, further k-points of its own for the field's response): 8 s on 4 vCPUs (AMD EPYC).", "phono3py and FourPhonon, phonon Boltzmann transport with three-phonon scattering and randomly sampled four-phonon processes, after a fit of force constants to given forces (5 atoms, 2,662 three-phonon q-points): 7.3 min on 16 vCPUs (AMD EPYC).", "Together these used 5.2 vCPU-hours."]}}